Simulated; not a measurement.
{"series": "Si(CH3)2(N(C(CH3)(NCH3))(CH3))* → Me-amd* + Si(CH3)2* (Me-amd is N,N'-dimethylacetamidinate, C4H9N2), on the clean faces of conductors", "what_changes": "the face", "about": "These values are gathered from the members' own records, and the series may have further members that aren't given here. A pair of members is compared in the methods that have both. The methods disagree on it if two put it in opposite orders, each by more than any stated margin, and it's otherwise too close to tell if one is within that margin. Signs are counted likewise. A percentage is null where the mean size is within the margin. Agreement between methods doesn't show that they're right.", "quantities": [{"quantity": "the reaction's energy, in eV", "methods_and_checks": ["Plane-wave PAW DFT. rev-vdW-DF2 made the structures and vibrations, from starts that learned potentials proposed, and r²SCAN+rVV10, optB88-vdW and RPBE are single points on those structures. optB88-vdW is close kin to rev-vdW-DF2, so their agreement shows little, and RPBE has no dispersion, so it binds large fragments too weakly. A star marks what is adsorbed. Each fragment is alone in its cell on a clean face, where a film that grows is crowded and rough. Energies are electronic, with no zero-point energy unless they say so. Against 9 binding energies of H, O and small molecules on Ru, Rh and Ir, derived from measurements, the mean absolute error was 0.33 eV (29% of the mean size) in rev-vdW-DF2, 0.49 (43%) in r²SCAN+rVV10, 0.33 (29%) in optB88-vdW and 0.29 (25%) in RPBE. In rev-vdW-DF2, all of them were too strong. RPBE's error is mostly that of NH₃ and two alkanes, which it binds too weakly or not at all. In rev-vdW-DF2, 7 differences between them of over 0.2 eV (0.61 on average) were 25% off, and 100% had the right sign. So rev-vdW-DF2 missed our pass mark (0.2 eV and 25%, with differences under 50% off and 85% right in sign). Trends between faces are barely tested. No measured case had a halogen, a precursor or a large ligand, or was on Mo or a compound."], "members": [{"member": "Co(0001)", "rev-vdW-DF2": 0.05, "r²SCAN+rVV10": 0.04, "optB88-vdW": 0.09, "RPBE": -0.17}, {"member": "Cu(111)", "rev-vdW-DF2": 0.56, "r²SCAN+rVV10": 0.5, "optB88-vdW": 0.62, "RPBE": 0.25}, {"member": "Ir(111)", "rev-vdW-DF2": -0.42, "r²SCAN+rVV10": -0.45, "optB88-vdW": -0.37, "RPBE": -0.74}, {"member": "Ni(111)", "rev-vdW-DF2": 0.04, "r²SCAN+rVV10": -0.05, "optB88-vdW": 0.09, "RPBE": -0.2}, {"member": "Ru(0001)", "rev-vdW-DF2": -0.16, "r²SCAN+rVV10": -0.22, "optB88-vdW": -0.11, "RPBE": -0.52}], "agreement": {"margin": 0.05, "all methods but RPBE": {"on_each_member's_sign": {"agree": 3, "disagree": 0, "too_close_to_tell": 2}, "on_each_pair's_order": {"agree": 9, "disagree": 0, "too_close_to_tell": 1}}, "all methods": {"on_each_member's_sign": {"agree": 3, "disagree": 2}, "on_each_pair's_order": {"agree": 9, "disagree": 0, "too_close_to_tell": 1}}, "r²SCAN+rVV10 against rev-vdW-DF2": {"on_each_member's_sign": {"agree": 3, "disagree": 0, "too_close_to_tell": 2}, "on_each_pair's_order": {"agree": 9, "disagree": 0, "too_close_to_tell": 1}, "mean_difference": -0.05, "mean_absolute_difference_as_percent_of_the_mean_size": 20.3, "mean_absolute_difference_in_changes_between_members_as_percent_of_their_mean_size": 8.8}, "optB88-vdW against rev-vdW-DF2": {"on_each_member's_sign": {"agree": 3, "disagree": 0, "too_close_to_tell": 2}, "on_each_pair's_order": {"agree": 9, "disagree": 0, "too_close_to_tell": 1}, "mean_difference": 0.05, "mean_absolute_difference_as_percent_of_the_mean_size": 20.3, "mean_absolute_difference_in_changes_between_members_as_percent_of_their_mean_size": 1.8}, "RPBE against rev-vdW-DF2": {"on_each_member's_sign": {"agree": 3, "disagree": 0, "too_close_to_tell": 2}, "on_each_pair's_order": {"agree": 9, "disagree": 0, "too_close_to_tell": 1}, "mean_difference": -0.29, "mean_absolute_difference_as_percent_of_the_mean_size": 117.9, "mean_absolute_difference_in_changes_between_members_as_percent_of_their_mean_size": 16.6}}}, {"quantity": "the barrier, as the rise from the reactants to the highest of them, the top and the products, in eV", "methods_and_checks": ["Plane-wave PAW DFT. rev-vdW-DF2 made the structures and vibrations, from starts that learned potentials proposed, and r²SCAN+rVV10, optB88-vdW and RPBE are single points on those structures. optB88-vdW is close kin to rev-vdW-DF2, so their agreement shows little, and RPBE has no dispersion, so it binds large fragments too weakly. A star marks what is adsorbed. Each fragment is alone in its cell on a clean face, where a film that grows is crowded and rough. Energies are electronic, with no zero-point energy unless they say so. Against 15 barriers of small molecules on Ru, Rh, Ir and NiAl, derived from measurements (three are those of functionals that match molecular beams, one of them RPBE), the mean absolute error was 0.41 eV (46% of the mean size) in rev-vdW-DF2, 0.50 (55%) in r²SCAN+rVV10, 0.35 (39%) in optB88-vdW and 0.16 (18%) in RPBE. On average rev-vdW-DF2 put the 7 from the gas 0.56 eV (77%) too low, the 5 splittings on the surface 0.29 eV (31%) too low and the 3 recombinations 0.28 eV (22%) too high. In rev-vdW-DF2, 29 differences between them of over 0.2 eV (0.87 on average) were 58% off, and 86% had the right sign. So rev-vdW-DF2 missed our pass mark (0.2 eV and 25%, with differences under 50% off and 85% right in sign). RPBE met it. Trends between faces are barely tested. No measured case had a halogen, a precursor or a large ligand, or was on Mo or a silicide."], "members": [{"member": "Co(0001)", "rev-vdW-DF2": 0.29, "r²SCAN+rVV10": 0.36, "optB88-vdW": 0.3, "RPBE": 0.35}, {"member": "Cu(111)", "rev-vdW-DF2": 0.64, "r²SCAN+rVV10": 0.66, "optB88-vdW": 0.67, "RPBE": 0.65}, {"member": "Ir(111)", "rev-vdW-DF2": 0.3, "r²SCAN+rVV10": 0.32, "optB88-vdW": 0.32, "RPBE": 0.31}, {"member": "Ni(111)", "rev-vdW-DF2": 0.3, "r²SCAN+rVV10": 0.37, "optB88-vdW": 0.29, "RPBE": 0.26}, {"member": "Ru(0001)", "rev-vdW-DF2": 0.41, "r²SCAN+rVV10": 0.4, "optB88-vdW": 0.37, "RPBE": 0.19}], "agreement": {"margin": 0.05, "all methods but RPBE": {"on_each_member's_sign": {"agree": 5, "disagree": 0}, "on_each_pair's_order": {"agree": 4, "disagree": 0, "too_close_to_tell": 6}}, "all methods": {"on_each_member's_sign": {"agree": 5, "disagree": 0}, "on_each_pair's_order": {"agree": 4, "disagree": 3, "too_close_to_tell": 3}}, "r²SCAN+rVV10 against rev-vdW-DF2": {"on_each_member's_sign": {"agree": 5, "disagree": 0}, "on_each_pair's_order": {"agree": 5, "disagree": 0, "too_close_to_tell": 5}, "mean_difference": 0.034, "mean_absolute_difference_as_percent_of_the_mean_size": 9.8, "mean_absolute_difference_in_changes_between_members_as_percent_of_their_mean_size": 25.9}, "optB88-vdW against rev-vdW-DF2": {"on_each_member's_sign": {"agree": 5, "disagree": 0}, "on_each_pair's_order": {"agree": 6, "disagree": 0, "too_close_to_tell": 4}, "mean_difference": 0.002, "mean_absolute_difference_as_percent_of_the_mean_size": 5.7, "mean_absolute_difference_in_changes_between_members_as_percent_of_their_mean_size": 21.0}, "RPBE against rev-vdW-DF2": {"on_each_member's_sign": {"agree": 5, "disagree": 0}, "on_each_pair's_order": {"agree": 4, "disagree": 3, "too_close_to_tell": 3}, "mean_difference": -0.036, "mean_absolute_difference_as_percent_of_the_mean_size": 17.5, "mean_absolute_difference_in_changes_between_members_as_percent_of_their_mean_size": 75.3}}}]}